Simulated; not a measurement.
{"formula": "LaAlO3", "space_group": "R-3c", "property": "a first look at the mean thermal expansion and, from orthorhombic up, each axis's", "method": {"name": "quasi-harmonic phonons in a learned potential, starting from the crystal as relaxed in r²SCAN", "program": "the learned potential PET-OMat", "settings": {"potential": "PET-OMat"}, "in_general": "The potential, not DFT, relaxes the crystal, whose phonons are calculated with it pulled and pushed. Grüneisen's relation gives the expansion, at the volume of 0 K. A potential's phonons can change erratically with strain. Which axis expands most is often wrong. The potential gives the forces and stresses. Our own scripts relax the crystal and take its compliance and force constants by finite differences, phonopy interpolates those, and the scripts sum over the modes."}, "caution": "Some of these results are doubtful; see the notes after them.", "values": {"mean_linear_thermal_expansion_at_300_K_by_a_learned_potential_in_10⁻⁶/K": null, "mean_linear_thermal_expansion_from_300_to_1000_K_by_a_learned_potential_in_10⁻⁶/K": null, "mean_Grüneisen_parameter_at_300_K_by_a_learned_potential": null, "thermal_pressure_coefficient_at_300_K_by_a_learned_potential_in_MPa/K": null, "Reuss_bulk_modulus_at_300_K_by_a_learned_potential_in_GPa": null, "heat_capacity_at_constant_pressure_at_300_K_by_a_learned_potential_in_J/(K·mol_of_atoms)": null, "thermal_expansion_along_a_at_300_K_by_a_learned_potential_in_10⁻⁶/K": null, "thermal_expansion_along_b_at_300_K_by_a_learned_potential_in_10⁻⁶/K": null, "thermal_expansion_along_c_at_300_K_by_a_learned_potential_in_10⁻⁶/K": null}, "structure": {"cell": {"a": 5.368, "c": 13.11}, "sites": [["La", "6a", 0, 0, 0.25], ["Al", "6b", 0, 0, 0], ["O", "18e", 0.4704, 0, 0.25]], "relaxed_in": "r²SCAN", "starting_structure": "a measured one from the Crystallography Open Database"}, "notes_on_the_results": {"notes": ["Thermal expansion, quasi-harmonic to first order, in the learned potential PET-OMat, which learned PBE: not settled, since on a structure that the potential relaxed and DFT didn't, the crystal's phonons, averaged over its pulls and pushes, have an imaginary mode of 70i cm⁻¹ at q = (0, 0, 0.11), which has 97% of its kinetic energy on O. It may be unstable, or turn so under a slight strain, but a potential can also invent such a mode. Here q is in the reciprocal axes of the conventional cell."]}, "run_times": {"this_calculation": ["The learned potential PET-OMat, relaxation (10 atoms): 11 s on 4 vCPUs (AMD EPYC).", "The learned potential PET-OMat, relaxation, and quasi-harmonic phonons in supercells (10-atom unit cell): 49 s on 4 vCPUs (AMD EPYC).", "Together these used 4.0 vCPU-minutes."]}}